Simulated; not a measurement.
{"formula": "C14H8N2S2", "space_group": "P2_1/c", "property": "relaxed structure and formation energy", "method": {"name": "r²SCAN+rVV10", "program": "dft", "known_error": "On molecular and organic crystals with hydrogen in our tests, none with a Hubbard U, it put 14 formation energies 0.1 eV per atom below their measured enthalpies, and made volumes 5% too small, on average. Its competing phases and elements may have used any of our builds. Put on one zero, their energies agreed within 0.13 meV per atom in nine of ten, but about one magnetic run in fifty ended in another state."}, "notes": ["A learned potential took the relaxation's first steps, and DFT finished it. No distortion of lower symmetry was looked for, except any that an order of spins or orbitals brings, so the crystal may be unstable against one.", "The hull is built from a list of measured and predicted phases of these elements, in the same method. Most of those were relaxed by a learned potential and then loosely by DFT, which in a few left the potential's cell as it was.", "The formation energy leaves out zero-point energy, which matters with so much hydrogen.", "The cohesive energy is relative to free atoms, and not to free molecules.", "An organic compound can lie far above the hull and still keep, since its bonds change only over high barriers.", "The groups are judged by their atoms' distances, and leave out bonds to metals.", "A label such as C1 counts that element's sites, in the structure's order.", "The formation energy is relative to graphite, H₂ molecules, N₂ molecules and orthorhombic S₈.", "Our list of phases has no other structure of this formula, so none was compared.", "In a crystal of molecules, the gap in r²SCAN+rVV10 was typically 35 to 45% narrower than by G₀W₀ in our tests."], "structure": {"cell": {"a": 8.757, "b": 5.952, "c": 11.359, "beta": 110.7}, "sites": [["C", "4e", 0.0506, 0.0952, 0.0274], ["C", "4e", 0.1992, 0.1049, 0.6647], ["C", "4e", 0.2124, 0.1158, 0.544], ["C", "4e", 0.2789, 0.5612, 0.2508], ["C", "4e", 0.3063, 0.5438, 0.0097], ["C", "4e", 0.3717, 0.7172, 0.2148], ["C", "4e", 0.3848, 0.7089, 0.0953], ["H", "4e", 0.2678, 0.5671, 0.3427], ["H", "4e", 0.315, 0.5346, 0.9171], ["H", "4e", 0.4359, 0.6519, 0.7798], ["H", "4e", 0.4588, 0.6664, 0.5707], ["N", "4e", 0.128, 0.212, 0.969], ["S", "4e", 0.0748, 0.1801, 0.1801]], "relaxed_in": "r²SCAN+rVV10", "before_relaxation": {"source": "a measured one from the Crystallography Open Database", "space_group": "P2_1/c", "cell": {"a": 8.993, "b": 5.988, "c": 11.445, "beta": 110.87}, "sites": [["C", "4e", 0.0506, 0.0957, 0.0276], ["C", "4e", 0.1972, 0.109, 0.6636], ["C", "4e", 0.2109, 0.1198, 0.545], ["C", "4e", 0.2769, 0.5565, 0.2494], ["C", "4e", 0.3038, 0.5366, 0.0113], ["C", "4e", 0.3683, 0.7083, 0.2144], ["C", "4e", 0.3816, 0.6987, 0.0962], ["H", "4e", 0.2682, 0.564, 0.3296], ["H", "4e", 0.3129, 0.531, 0.9312], ["H", "4e", 0.4234, 0.6783, 0.7714], ["H", "4e", 0.4453, 0.6944, 0.5743], ["N", "4e", 0.1262, 0.2076, 0.9689], ["S", "4e", 0.0738, 0.18, 0.1787]]}}, "values": {"formation_energy_eV_per_atom": 0.051, "energy_above_hull_meV_per_atom": 213, "cohesive_energy_eV_per_atom": 5.42, "band_gap_eV": 2.27, "gap_is_direct": true, "least_direct_gap_eV": 2.27, "density_g_per_cm3": 1.61, "volume_Å3_per_atom": 10.65, "magnetic_order": "none", "covalent_groups_of_non_metals_per_formula_unit": {"C14H8N2S2": 1}, "dimensions_of_bonding": 0, "is_polar": false, "nearest_neighbours_Å": {"C–H": 1.08, "C–N": 1.3, "C–C": 1.38, "C–S": 1.73}, "neighbours": {"C1": "1 N at 1.30 Å, 1 C at 1.44 Å (N–C–C 123°) and 1 S at 1.75 Å", "C2": "2 C at 1.39 and 1.42 Å (121° apart) and 1 S at 1.73 Å", "C3": "1 N at 1.37 Å and 2 C at 1.40 and 1.42 Å", "C4, C5, C6 and C7": "1 H at 1.08 Å and 2 C at 1.38 to 1.40 Å (C–C–C 118 to 121°)", "H1, H2, H3 and H4": "1 C at 1.08 Å", "N": "2 C at 1.30 and 1.37 Å (110° apart)", "S": "2 C at 1.73 and 1.75 Å (88° apart)"}, "lowest_mixture_of_other_formulas": [{"formula": "C", "share_of_atoms": 0.538}, {"formula": "(NH4)2S", "space_group": "Fm-3m", "share_of_atoms": 0.317, "formation_energy_eV_per_atom": -0.377, "structure_is_from": "OQMD"}, {"formula": "(NH4)2S5", "space_group": "P2_1/c", "share_of_atoms": 0.144, "formation_energy_eV_per_atom": -0.3, "structure_is_from": "the Materials Project"}], "energy_above_that_mixture_meV_per_atom": 213}, "measured": ["Measured at 168 K: a = 8.993 Å, b = 5.988 Å, c = 11.445 Å and β = 110.87° (Fitchett et al., Organic & biomolecular chemistry, 2005; COD 7150051). The relaxed volume is 3.8% smaller. In the measured cell, the relaxed fractional coordinates put every atom but H within 0.07 Å of its measured place, and every H within 0.22 Å. A measured place of H is often rough, above all where it was found with X-rays, which hardly see H and put it too near the atom that it is bonded to."], "notes_on_the_results": {"notes": ["The strongest bonds, judged by their lengths, form separate C₁₄H₈N₂S₂ groups, and the shortest contact between those is H–H at 2.28 Å. Between atoms other than H it is N–S at 3.21 Å.", "No moments survive from a start with parallel spins.", "The band gap is direct, at Γ."]}, "run_times": {"relaxation_and_ground_state": ["The learned potential PET-MAD, first guess at the structure, which DFT may not use (52 atoms): 28 s on 4 vCPUs (AMD EPYC).", "r²SCAN+rVV10 single point (52 atoms, 18 k-points, spin-polarised): 11 s on 16 vCPUs (Intel Xeon).", "r²SCAN+rVV10 relaxation, 2 runs (52 atoms): 16 s (80 k-points, 2 steps) and 49 s (18 k-points, 14 steps) on 16 vCPUs.", "r²SCAN+rVV10 single point with band energies, 2 runs (52 atoms, 24 k-points): 4 s (bands at 5 k-points) and 11 s (bands at 60 k-points) on 16 vCPUs (AMD EPYC).", "Together these used 26 vCPU-minutes."]}}